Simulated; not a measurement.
{"formula": "Ca6ZrSe8", "space_group": "Fm-3m", "property": "Bader charges", "method": {"name": "r²SCAN+rVV10, with Bader's analysis of the density", "program": "our DFT code", "known_error": "In our tests on over 100 crystals, our DFT code's and VASP's mean charges of an element differed by 0.01 e in the median, and by about 0.3 e at most, in perchlorates, where our DFT code's match a calculation with all the electrons."}, "notes": ["Sites are numbered by element in the order of the structure's list, and are given only where an element's atoms differ by 0.05 e or more.", "A Bader charge is not an oxidation state: in a salt it's usually smaller, and in an alloy it also counts how the atoms share the space.", "Our own script averages the atoms' charges, and gives any maximum of the density on a bond between two like atoms of a non-metal or metalloid to those atoms.", "The remaining notes are on the crystal's structure and ground state.", "The gap in r²SCAN+rVV10 is typically 20 to 30% too narrow, by our tests."], "structure": {"cell": {"a": 11.72}, "sites": [["Ca", "24d", 0, 0.25, 0.25], ["Zr", "4a", 0, 0, 0], ["Se", "8c", 0.25, 0.25, 0.25], ["Se", "24e", 0.2331, 0, 0]], "relaxed_in": "r²SCAN+rVV10", "starting_structure": "a calculated one, made by putting other elements into a structure from the Materials Project or the Crystallography Open Database and relaxing it with the learned potential PET-OMat"}, "values": {"mean_charges_e": {"Ca": 1.5, "Zr": 2.11, "Se": -1.39}, "charges_of_unlike_sites_e": {"Se1": -1.49, "Se2": -1.35}, "mean_basin_volumes_Å3": {"Ca": 13.7, "Zr": 13.6, "Se": 38.0}}, "ground_state": {"method": "r²SCAN+rVV10", "program": "our DFT code", "energy_above_hull_meV_per_atom": 12, "magnetic_order": "none"}, "run_times": {"this_property": ["Our DFT code, r²SCAN+rVV10 single point with Bader charges (15 atoms, 5×5×5 k-mesh): 28 s on 4 vCPUs (AMD EPYC)."]}}